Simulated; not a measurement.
{"formula": "Y2NiZn", "space_group": "Amm2", "property": "relaxed structure and formation energy", "method": {"name": "r²SCAN", "program": "dft", "known_error": "On alloys and other crystals with few anions or none in our tests, it missed measured formation enthalpies by 0.05 eV per atom and volumes by 1.5% on average. Its competing phases and elements may have used any of our builds. Put on one zero, their energies agreed within 0.13 meV per atom in nine of ten, but about one magnetic run in fifty ended in another state."}, "notes": ["A learned potential took the relaxation's first steps, and DFT finished it. No distortion of lower symmetry was looked for, except any that an order of spins or orbitals brings, so the crystal may be unstable against one.", "The hull is built from a list of measured and predicted phases of these elements, in the same method. Most of those were relaxed by a learned potential and then loosely by DFT, which in a few left the potential's cell as it was.", "In our tests the cohesive energies of 22 transition metals missed by 0.4 eV per atom on average, and a compound carries its elements' errors in proportion.", "The states at the Fermi level are averaged over about 0.1 eV.", "A label such as Y1 counts that element's sites, in the structure's order.", "The formation energy is relative to hcp Y (ferromagnetic in r²SCAN, unlike the real metal; the moments lower that metal by about 40 meV per Y atom), ferromagnetic fcc Ni and hcp Zn."], "caution": "Some of these results are doubtful; see the notes after them.", "values": {"formation_energy_eV_per_atom": -0.341, "energy_above_hull_meV_per_atom": 38, "cohesive_energy_eV_per_atom": 3.93, "band_gap_eV": 0.0, "states_at_fermi_level_per_eV_per_atom": 0.85, "unenhanced_sommerfeld_coefficient_mJ_per_K2_per_mol_of_atoms": 2.01, "density_g_per_cm3": 5.76, "volume_Å3_per_atom": 21.76, "magnetic_order": "none", "dimensions_of_bonding": 3, "is_polar": true, "nearest_neighbours_Å": {"Ni–Zn": 2.6, "Y–Ni": 2.83, "Y–Zn": 2.91}, "neighbours": {"Y1": "3 Ni (2 at 2.83 and 1 at 3.15 Å), 4 Zn at 2.98 Å and 8 Y (2 at 3.66, 4 at 3.72 and 2 at 3.77 Å)", "Y2": "3 Zn (2 at 2.91 and 1 at 3.06 Å), 4 Ni at 3.00 Å and 8 Y (2 at 3.66, 4 at 3.72 and 2 at 3.77 Å)", "Ni": "2 Zn at 2.60 Å and 7 Y (2 at 2.83, 4 at 3.00 and 1 at 3.15 Å)", "Zn": "2 Ni at 2.60 Å (115° apart) and 7 Y (2 at 2.91, 4 at 2.98 and 1 at 3.06 Å)"}, "shortest_distances_of_other_pairs_Å": {"Ni–Ni": 3.77, "Zn–Zn": 3.77}, "lowest_mixture_of_other_formulas": [{"formula": "YNi", "space_group": "Pnma", "share_of_atoms": 0.5, "formation_energy_eV_per_atom": -0.374, "structure_is_from": "the Materials Project"}, {"formula": "YZn", "space_group": "Pm-3m", "share_of_atoms": 0.5, "formation_energy_eV_per_atom": -0.385, "structure_is_from": "the Materials Project"}], "energy_above_that_mixture_meV_per_atom": 38}, "structure": {"cell": {"a": 4.385, "b": 3.765, "c": 10.542}, "sites": [["Y", "2a", 0, 0, 0], ["Y", "2b", 0.5, 0, 0.2782], ["Ni", "2a", 0, 0, 0.701], ["Zn", "2b", 0.5, 0, 0.5683]], "relaxed_in": "r²SCAN", "before_relaxation": {"source": "a calculated one from the Alexandria database", "space_group": "Amm2", "cell": {"a": 4.41, "b": 3.783, "c": 10.555}, "sites": [["Y", "2a", 0, 0, 0], ["Y", "2b", 0.5, 0, 0.2809], ["Ni", "2a", 0, 0, 0.7049], ["Zn", "2b", 0.5, 0, 0.5693]]}}, "notes_on_the_results": {"notes": ["Another structure of this formula, one from Alexandria in space group P2_1/m, lies 9 meV per atom below the crystal. That structure has a formation energy of −0.350 eV per atom and 21.7 Å³ per atom, and is listed with 8 atoms in its primitive cell. On its own mesh of k-points, that structure's gap is zero in r²SCAN.", "No lower state came from starting with parallel or opposed spins."]}, "run_times": {"relaxation_and_ground_state": ["The learned potential PET-OMat, first guess at the structure, which DFT may not use (4 atoms): 8 s on 4 vCPUs (AMD EPYC).", "r²SCAN single point, 16 runs: from 6 s (4 atoms, 420 k-points, light settings) to 89 s (8 atoms, 192 k-points, spin-polarised, light settings) on 4 vCPUs, summing to 6.2 min.", "r²SCAN relaxation (4 atoms, 480 k-points, 5 steps): 13 s on 4 vCPUs (AMD EPYC).", "r²SCAN relaxation (4 atoms, 2,700 k-points, 7 steps): 47 s on 16 vCPUs (Intel Xeon).", "r²SCAN single point with band energies (4 atoms, 540 k-points, bands at 418 k-points): 29 s on 4 vCPUs (AMD EPYC).", "Together these used 41 vCPU-minutes."]}}